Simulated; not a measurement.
{"formula": "TiFeRhPt", "space_group": "I-4m2", "property": "magnetic moments under pressure", "method": {"name": "r²SCAN, from cells of slightly less and more volume with the shape and atoms relaxed, at 0 K", "program": "dft", "known_error": "In our tests of r²SCAN on three strongly magnetic metals, the net moment's fall with pressure was within 12% of the measured one in two of them, but three times too small in YFe₂, and in 29 crystals whose d ln m/d ln V was 1 or more, another meta-GGA found no magnetic order in half, and typically differed by a factor of two in the rest."}, "notes": ["The values leave out spin–orbit coupling.", "The remaining notes are on the crystal's structure and ground state.", "r²SCAN puts the magnetic metals Cr, Fe and Co too low in energy beside many of their compounds, so one that has been made can seem unstable, most of all where that element is among its competing phases.", "r²SCAN can give a metal moments that are too large, or that the real one lacks, and can choose the wrong order."], "values": {"log_moment_slope_with_log_volume": 0.81, "hydrostatic_bulk_modulus_GPa": 212}, "structure": {"cell": {"a": 3.944, "c": 7.293}, "sites": [["Ti", "2a", 0, 0, 0], ["Fe", "2b", 0, 0, 0.5], ["Rh", "2c", 0, 0.5, 0.25], ["Pt", "2d", 0, 0.5, 0.75]], "relaxed_in": "r²SCAN", "starting_structure": "a calculated one from the Alexandria database"}, "ground_state": {"method": "r²SCAN", "program": "dft", "energy_above_hull_meV_per_atom": 32, "magnetic_order": "ferromagnetic"}, "notes_on_the_results": {"notes": ["With 2% less and more volume (steps of 0.02 in ln V), and the shape and atoms relaxed, in the same magnetic order, the pressure changes by +4.43 and −4.04 GPa, which is a bulk modulus of 212 GPa. Each 1% of volume changes a by 0.37% and c by 0.27%.", "The integral of the spin density's size, which is 1.08 μB per atom, changes by −1.60% when squeezed and by +1.62% when stretched, so d ln m/d ln V is 0.81. The net moment changes by −0.024 and +0.022 μB per formula unit."]}, "run_times": {"this_property": ["r²SCAN relaxation in a fixed cell, 7 runs (4 atoms, 3,888 k-points, spin-polarised, 1 step): 13 to 29 s each on 16 vCPUs, summing to 2.5 min."]}}